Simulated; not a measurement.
{"formula": "Ba2BN2F", "space_group": "Pnma", "property": "point defect", "of": {"defect": "O on F's site"}, "method": {"name": "r²SCAN supercell at one k-point, searched from several starting structures in PBEsol, relaxed in VASP, given its energies by single points in our DFT code, corrected for its size, and set against HSE06's band edges", "program": "VASP 6.6.1 for the supercells' structures, with our DFT code for their energies, our DFT code for the band edges and the permittivity, and pydefect 0.10.1 for the correction", "known_error": "Twenty-four acceptors' levels were 0.26 eV from measured ones on average, and mostly too deep, and localised holes were up to 0.8 eV too deep; formation energies were 0.5 eV off for Schottky and Frenkel pairs, nearly all in halides, and a like calculation of neutral oxygen vacancies was 0.8 eV off. All those tests but the oxygen vacancies' had VASP's energies for the supercells, and not our DFT code's. The cells weren't relaxed again in our DFT code, which would usually change the energies only slightly. A capture's relaxation and emission peak are more sensitive to that."}, "notes": ["Charges from +1 to −1 were calculated, in a supercell of 72 atoms whose images lie 10.5 Å apart. There, at one mean-value k-point, away from Γ, VASP relaxed eight defect structures with PBEsol, and then, with r²SCAN, the best at each charge that the defect held. A relaxation stops, often at its first step in the second functional, once it is predicted to gain under 4 meV more in the first or 8 meV in the second, and that gain is counted. One that runs out of steps may have up to 50 meV left. The size correction (after Kumagai and Oba) uses a static permittivity of 12.8 to 13.0 by axis.", "The remaining notes are on the crystal's structure and ground state.", "The gap in r²SCAN is typically 20 to 30% too narrow, by our tests."], "caution": "Some of these results are doubtful; see the notes after them.", "values": {"host_band_gap_eV": 3.69, "stable_charges": [0, -1], "further_charges_may_be_stable": true, "transition_levels": [{"charges": "0/-1", "above_valence_band_eV": 0.65, "below_conduction_band_eV": 3.04, "kind": "hole localised at the defect"}], "formation_energy_with_fermi_level_at_valence_band_top_eV": {"0": 1.92, "-1": 2.58}, "formation_energy_with_fermi_level_in_mid_gap_eV": 0.73, "growth_for_these_energies": {"favours_the_defect": "most", "chemical_potentials_from_elements_at_0_K_eV": {"O": -4.49, "F": -5.76}, "in_equilibrium_with": ["N₂ gas at 1000 K and 1 bar", "solid Ba₈B₅N₁₀F from the Materials Project", "solid BaO from the Materials Project", "solid BaBON (structure by analogy)"]}, "unpaired_electrons": {"0": 1, "-1": 0}, "capture_of_a_carrier": {"charge_before": 0, "captures": "electron", "zero_phonon_line_eV": 3.04, "relaxation_energy_eV": 0.57, "mean_phonon_energy_meV": 45, "huang_rhys_factor": 12.7, "classical_barrier_to_nonradiative_capture_eV": 2.67, "emission_peak_if_radiative_eV": 2.47, "emission_width_at_300_K_eV": 0.45}}, "structure": {"cell": {"a": 10.607, "b": 4.192, "c": 10.536}, "sites": [["Ba", "4c", 0.0287, 0.25, 0.1654], ["Ba", "4c", 0.1777, 0.25, 0.5144], ["B", "4c", 0.2226, 0.25, 0.8299], ["N", "4c", 0.1422, 0.25, 0.9293], ["N", "4c", 0.3111, 0.25, 0.7397], ["F", "4c", 0.4495, 0.25, 0.0949]], "relaxed_in": "r²SCAN", "starting_structure": "a guess, made by putting other elements into another crystal's structure, and relaxing or resizing it with learned potentials"}, "ground_state": {"method": "r²SCAN", "program": "our DFT code", "energy_above_hull_meV_per_atom": 0, "magnetic_order": "none"}, "notes_on_the_results": {"notes": ["Aligned by the mean electrostatic potential, HSE06's valence-band top lies 0.48 eV below r²SCAN's, and its conduction-band bottom 0.32 eV above r²SCAN's, whose gap is 2.89 eV with the supercell's settings. Unless it is said below, a deep level stays put while those edges move, so its depth changes by that edge's shift.", "The formation energies and levels are from single points in our DFT code with r²SCAN, at the same k-point, on the structures that VASP relaxed: the perfect cell's and the defect's at a charge of −1, and also as the trapped hole distorts it. The elements' energies are our DFT code's too, as the chemical potentials are. The structures, the spins, the orbitals that decide which states count and the relaxation that follows a capture are VASP's. So are r²SCAN's own gap and band edges above, and the energy by which the perfect crystal traps a carrier, which therefore compares only roughly with the energies here.", "At the level (0/−1) the hole is localised on and around one N (one with 1 B and 4 Ba neighbours). Its energy is taken from the orbital that it empties, in the distorted cell with that orbital filled, since r²SCAN would spread it out, and moves with the valence-band top from r²SCAN to HSE06. It isn't known whether the defect can turn positive, since no starting structure put a second hole into the first one's distortion.", "At a charge of −1, it has 4 Ba at 2.50 to 2.56 Å and 2 F at 3.18 Å, where F had 4 Ba at 2.63 to 2.68 Å and 2 F at 3.09 Å. At a charge of 0 the defect has the localised hole. 40% of its orbital is on one N, with 38% on another N nearby. The first N's bond to B, of 1.34 Å, hardly changes, and its 4 bonds to Ba, of 2.77 to 3.55 Å, lengthen by between 0.05 and 0.14 Å.", "At a charge of 0 the defect can capture an electron from the conduction-band bottom, which frees 3.04 eV. The atoms then move, by 3.3 amu^½ Å in mass-weighted distance, and give 0.57 eV to phonons, so the emission peaks at 2.47 eV. Of that relaxation, 0.28 eV is the correction for the cell's size, mostly for the ions' polarisation beyond it. The motion and its forces are only those within the cell. By the forces that set off that motion, the phonons' mean energy is 45 meV, and so the Huang–Rhys factor is 13. That makes the band 0.38 eV wide at half its height in the cold, and 0.45 eV at 300 K. The two states' parabolas cross 2.7 eV up, which is the classical barrier to capture without light. Any error in HSE06's gap passes into these energies. Stiff modes rule the phonons' mean energy, so the Huang–Rhys factor is a lower bound. In our tests in GaN, this method's emission peaks were 0.15 to 0.9 eV too low.", "By this method a hole also traps itself in the perfect crystal, by 0.30 eV, so no more than the rest of its depth binds it to the defect.", "F₂, N₂ and O₂ are taken as no richer than at 1000 K and 1 bar, and all else is at 0 K. With the Fermi level less than 1.12 eV below the conduction-band bottom its energy is below zero, so it would form until it had pushed the Fermi level back.", "Only the nearest neighbours are listed, so longer bonds may be left out. HSE06 often makes so wide a gap too narrow, by a few tenths of an eV or, in the widest, by over 2 eV, so levels may lie further from one edge or both than is given, and one just inside the true gap may be missed. The edges' error also passes into the formation energies of charged states, and of those with a shallow or localised carrier."]}, "run_times": {"this_property": ["Our DFT code, r²SCAN single point (24 atoms, 24 k-points): 17 s on 4 vCPUs (AMD EPYC).", "Our DFT code, HSE06 single point with band energies (24 atoms, 32 k-points, bands at 1 k-point): 1.7 min on 32 vCPUs (AMD EPYC).", "Our DFT code, r²SCAN single point with band energies (24 atoms, 63 k-points, bands at 4 k-points): 26 s on 4 vCPUs (AMD EPYC).", "Our DFT code, r²SCAN DFPT Γ-point phonons, permittivity and Born charges with their ground state (24 atoms, 32 k-points, further k-points of its own for the field's response): 66 s on 16 vCPUs (AMD EPYC).", "pydefect, finite-size charge corrections, 16 runs: 2 to 8 s each on 4 vCPUs (AMD EPYC), summing to 50 s.", "Our DFT code, r²SCAN single point, 3 runs (72 atoms, 1 k-point): from 36 s (charged cell) to 93 s on 4 vCPUs (Intel Xeon), summing to 2.9 min.", "Our DFT code, r²SCAN single point with band energies (24 atoms, 63 k-points, bands at 13 k-points): 62 s on 4 vCPUs (Intel Xeon).", "Its runs, timed or not, include those on the perfect crystal, and any on an element, but not those behind its hull of competing phases."]}}